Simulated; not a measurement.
{"formula": "Li3BN2", "space_group": "P2_1/c", "property": "relaxed structure and formation energy", "method": {"name": "r²SCAN", "program": "dft", "known_error": "On compounds other than oxides and halides in our tests, it missed measured formation enthalpies by 0.06 eV per atom and volumes by 1.6% on average. Its competing phases and elements may have used any of our builds. Put on one zero, their energies agreed within 0.13 meV per atom in nine of ten, but about one magnetic run in fifty ended in another state."}, "notes": ["A learned potential took the relaxation's first steps, and DFT finished it. No distortion of lower symmetry was looked for, except any that an order of spins or orbitals brings, so the crystal may be unstable against one.", "The hull is built from a list of measured and predicted phases of these elements, in the same method. Most of those were relaxed by a learned potential and then loosely by DFT, which in a few left the potential's cell as it was.", "A label such as Li1 counts that element's sites, in the structure's order.", "The formation energy is relative to bcc Li, α-rhombohedral B and N₂ molecules.", "The gap in r²SCAN is typically 20 to 30% too narrow, by our tests."], "structure": {"cell": {"a": 5.105, "b": 7.039, "c": 6.722, "beta": 112.85}, "sites": [["Li", "4e", 0.2428, 0.2078, 0.3136], ["Li", "4e", 0.2487, 0.5126, 0.1247], ["Li", "4e", 0.2503, 0.5167, 0.5012], ["B", "4e", 0.2851, 0.6803, 0.8239], ["N", "4e", 0.0652, 0.5618, 0.7813], ["N", "4e", 0.4938, 0.2032, 0.1338]], "relaxed_in": "r²SCAN", "before_relaxation": {"source": "a calculated one from the Materials Project", "space_group": "P2_1/c", "cell": {"a": 5.095, "b": 7.019, "c": 6.7, "beta": 112.9}, "sites": [["Li", "4e", 0.2431, 0.2088, 0.3128], ["Li", "4e", 0.2484, 0.5123, 0.1236], ["Li", "4e", 0.2502, 0.5172, 0.5018], ["B", "4e", 0.2852, 0.68, 0.8238], ["N", "4e", 0.0649, 0.5612, 0.7812], ["N", "4e", 0.4929, 0.2037, 0.1339]]}}, "values": {"formation_energy_eV_per_atom": -0.96, "energy_above_hull_meV_per_atom": 0, "cohesive_energy_eV_per_atom": 4.38, "band_gap_eV": 4.0, "gap_is_direct": false, "least_direct_gap_eV": 4.15, "density_g_per_cm3": 1.78, "volume_Å3_per_atom": 9.27, "magnetic_order": "none", "dimensions_of_bonding": 3, "is_polar": false, "nearest_neighbours_Å": {"B–N": 1.33, "Li–N": 1.97}, "neighbours": {"Li1": "4 N (2 at 2.08, 1 at 2.13 and 1 at 2.17 Å) [LiN₄ tetrahedron, angles 99 to 116°]", "Li2": "4 N (3 at 2.01 to 2.16 and 1 at 2.50 Å), 2 B at 2.41 and 2.51 Å and 4 Li at 2.45 to 2.59 Å [1 more B at 2.64 Å]", "Li3": "4 N at 1.97 to 2.43 Å and 1 B at 2.40 Å [1 more B at 2.48 Å]", "B": "2 N at 1.33 and 1.34 Å (179° apart)", "N1": "1 B at 1.34 Å and 6 Li at 2.01 to 2.43 Å", "N2": "1 B at 1.33 Å and 6 Li at 1.97 to 2.50 Å"}, "lowest_mixture_of_other_formulas": [{"formula": "Li3N", "space_group": "P6/mmm", "share_of_atoms": 0.667, "formation_energy_eV_per_atom": -0.446, "structure_is_from": "the Materials Project"}, {"formula": "BN", "space_group": "P6_3/mmc", "share_of_atoms": 0.333, "formation_energy_eV_per_atom": -1.379, "structure_is_from": "the Materials Project"}], "energy_above_that_mixture_meV_per_atom": -203}, "measured": ["The measured activation energy for migration of its Li atoms is 0.663 eV, an activation energy of conduction, which may include making defects, from the ionic conductivity (quoted by Németh, arXiv:1404.0412, 2014).", "Measured: density 1.737 g/cm³ (β, monoclinic, calculated from X-ray cell).", "Measured: density 1.74 g/cm³ (β, monoclinic, experimental density).", "Measured on Li3BN2 (P42/mnm): formation enthalpy -534.5 kJ/mol (high-temperature oxide melt drop solution calorimetry).", "Measured on Li3BN2 (P42/mnm): formation enthalpy -534.5 kJ/mol, or -0.9233 eV/atom (high-temperature oxide melt drop solution calorimetry).", "Measured on Li3BN2 (phase not stated): formation enthalpy -534.5 kJ/mol (298 K, oxide melt solution calorimetry).", "Measured on Li3BN2 (P42/mnm): volume 9.45 Å³/atom (diffraction)."], "notes_on_the_results": {"notes": ["Through their 4 N, Li1 and Li2 each share edges with 4 Li, and corners with 12 Li (Li–N–Li 84 to 161°). Through its 4 N, Li3 shares edges with 5 Li, and corners with 10 Li (Li–N–Li 87 to 148°). That count leaves out B.", "Another structure of this formula, a measured one (COD 2105416) in space group P4_2/mnm, lies 3 meV per atom above the crystal, which counts as a tie, and has nearly the same volume.", "The relaxed crystal is itself among the listed phases, one from the Materials Project, and the Materials Project or the COD lists a sample in its space group.", "No moments survive from a start with parallel spins.", "The band gap is indirect, from the zone-boundary point k = (0.5, 0, 0) to Γ. The least direct gap lies at a point near k = (0.36, 0, −0.02). Here k is in the reciprocal axes of the conventional cell."]}, "run_times": {"relaxation_and_ground_state": ["r²SCAN single point (24 atoms, 48 k-points, spin-polarised): 14 s on 4 vCPUs (AMD EPYC).", "r²SCAN single point (24 atoms, 162 k-points): 9 s on 16 vCPUs (AMD EPYC).", "r²SCAN relaxation (24 atoms, 48 k-points, 5 steps): 11 s on 16 vCPUs (AMD EPYC).", "r²SCAN single point with band energies, 2 runs (24 atoms, 48 k-points): 5 s (bands at 30 k-points) and 8 s (bands at 103 k-points) on 16 vCPUs (AMD EPYC).", "Together these used 9.7 vCPU-minutes."]}}